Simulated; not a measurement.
{"formula": "CsSnI3", "space_group": "Pnma", "property": "Bader charges", "method": {"name": "r²SCAN+rVV10, with Bader's analysis of the density", "program": "our DFT code", "known_error": "In our tests on over 100 crystals, our DFT code's and VASP's mean charges of an element differed by 0.01 e in the median, and by about 0.3 e at most, in perchlorates, where our DFT code's match a calculation with all the electrons."}, "notes": ["A Bader charge is not an oxidation state: in a salt it's usually smaller, and in an alloy it also counts how the atoms share the space.", "Our own script averages the atoms' charges, and gives any maximum of the density on a bond between two like atoms of a non-metal or metalloid to those atoms.", "The values leave out spin–orbit coupling.", "The remaining notes are on the crystal's structure and ground state.", "With spin–orbit coupling a gap in r²SCAN+rVV10 is usually too narrow, so it needn't be nearer the real one than the gap without."], "caution": "The crystal's structure or ground state is in some doubt; see the notes after the results.", "values": {"mean_charges_e": {"Cs": 0.84, "Sn": 0.97, "I": -0.6}, "mean_basin_volumes_Å3": {"Cs": 41.5, "Sn": 24.5, "I": 52.9}}, "structure": {"cell": {"a": 8.816, "b": 12.326, "c": 8.381}, "sites": [["Cs", "4c", 0.07, 0.25, 0.526], ["Sn", "4a", 0, 0, 0], ["I", "4c", 0.0018, 0.25, 0.0623], ["I", "8d", 0.1992, 0.5311, 0.3055]], "relaxed_in": "r²SCAN+rVV10", "starting_structure": "a calculated one from the Materials Project"}, "ground_state": {"method": "r²SCAN+rVV10", "program": "our DFT code", "energy_above_hull_meV_per_atom": 15, "magnetic_order": "none"}, "notes_on_the_results": {"notes": ["The remaining notes are on the crystal's structure and ground state.", "The crystal's relaxation moved far from the starting structure.", "The crystal lies 15 meV per atom above another structure of this formula, a measured one (COD 4117956) in space group Pnma too but with its atoms arranged differently.", "The ground state's band edges weren't searched for again with spin–orbit coupling, so its gap with that may be too wide.", "At its size, the gap in r²SCAN+rVV10 is typically 20 to 40% too narrow, by our tests, and can be under half the real one."]}, "run_times": {"this_property": ["Our DFT code, r²SCAN+rVV10 single point with Bader charges (20 atoms, 54 k-points): 26 s on 16 vCPUs (AMD EPYC)."]}}